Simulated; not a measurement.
{"formula": "Rb2TlCd2F7", "space_group": "I4/mmm", "property": "electric field gradients and quadrupole couplings", "method": {"name": "r²SCAN", "program": "dft", "known_error": "In our tests on 74 crystals, 83 quadrupole couplings of various elements lay typically 10% from the measured ones, and within 25% four times in five, though small ones can be far off."}, "notes": ["The gradients are for atoms at rest. Vzz is the tensor's principal value of largest size. A coupling is the size of eQVzz/h, for the isotope's tabulated quadrupole moment Q (Stone, IAEA, INDC(NDS)-0833, 2021). A site's number counts its element's sites in the structure's order.", "Spin–orbit coupling is left out, which can move the gradients at and beside Tl. In our tests it moved some heavy elements' by next to nothing, and Bi's in Bi₂Se₃ by over half.", "We haven't compared a gradient at Tl with measurement, so the known error doesn't cover it.", "The remaining notes are on the crystal's structure and ground state.", "Without spin–orbit coupling, the gap in r²SCAN of a halide of Tl or Pb is typically about 10% too narrow."], "structure": {"cell": {"a": 4.414, "c": 22.635}, "sites": [["Rb", "4e", 0, 0, 0.1845], ["Tl", "2a", 0, 0, 0], ["Cd", "4e", 0, 0, 0.4022], ["F", "2b", 0, 0, 0.5], ["F", "4e", 0, 0, 0.305], ["F", "8g", 0, 0.5, 0.096]], "relaxed_in": "r²SCAN", "starting_structure": "a calculated one from the Alexandria database"}, "values": {"sites": {"Rb": {"Vzz_1e21_V_per_m2": -3.14, "asymmetry": 0.0, "Vzz_axis": "along c (towards a neighbouring F)", "isotope": "87Rb", "quadrupole_coupling_size_MHz": 10.2, "highest_NQR_line_MHz": 5.08}, "Tl": {"Vzz_1e21_V_per_m2": 0.7, "asymmetry": 0.0}, "Cd": {"Vzz_1e21_V_per_m2": -1.81, "asymmetry": 0.0}, "F1": {"Vzz_1e21_V_per_m2": 7.32, "asymmetry": 0.0}, "F2": {"Vzz_1e21_V_per_m2": 4.28, "asymmetry": 0.0}, "F3": {"Vzz_1e21_V_per_m2": 7.31, "asymmetry": 0.05}}}, "ground_state": {"method": "r²SCAN", "program": "dft", "energy_above_hull_meV_per_atom": 22, "magnetic_order": "none"}, "run_times": {"this_property": ["r²SCAN single point with electric field gradients (12 atoms, 243 k-points): 16 s on 4 vCPUs (Intel Xeon)."]}}